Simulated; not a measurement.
{"formula": "BaAs2", "space_group": "Pc", "property": "surface energy and band edges", "of": {"face": "(0 1 0)", "terminations": ["half a plane of Ba, with 2 As at 0.90 Å, Ba at 1.79 Å and As at 2.70 Å beneath it as cut", "half a plane of Ba, with As at 1.50 Å beneath it as cut"]}, "method": {"name": "r²SCAN+rVV10 on a slab, with HSE06 for the band edges that are marked so", "program": "dft", "known_error": "In our tests on ten faces, ionisation energies were on average 0.4 eV off in HSE06 and 0.8 in r²SCAN, and up to 1.1 and 1.7 too low (MgO), and seven faces' affinities 0.3 and 0.4 eV off on average, and up to 0.9 and 1.2; the surface energy is untested."}, "notes": ["The cut leaves half of one plane on each side, and a face that ends in a whole plane can have very different values.", "The slab's two sides differ, so its energy and stress are their means, and any pair of numbers is in the order of the terminations.", "The slab is bare and stoichiometric. A learned potential (PET-OMat) chose its cut and starting positions, from which r²SCAN+rVV10 relaxed it, with its middle held. A reconstruction may have been missed."], "caution": "Some of these results are doubtful; see the notes after them.", "structure": {"cell": {"a": 6.58, "b": 12.606, "c": 8.099, "beta": 127.96}, "sites": [["Ba", "2a", 0, 0.0771, 0], ["Ba", "2a", 0.2791, 0.2741, 0.5697], ["Ba", "2a", 0.5516, 0.4163, 0.2027], ["As", "2a", 0.1051, 0.4885, 0.2394], ["As", "2a", 0.4305, 0.0777, 0.9055], ["As", "2a", 0.5727, 0.1083, 0.4622], ["As", "2a", 0.7189, 0.155, 0.2526], ["As", "2a", 0.8529, 0.3439, 1.0026], ["As", "2a", 0.898, 0.3467, 0.7138]], "relaxed_in": "r²SCAN+rVV10", "starting_structure": "a measured one from the Crystallography Open Database", "slab": {"atoms": 72, "thickness_A": 25.2, "surface_cell": {"a": 8.1, "b": 10.38, "gamma": 90.0}}}, "values": {"mean_surface_energy_J_per_m2": 0.57, "ionisation_energy_eV": [3.07, 2.87], "electron_affinity_eV": [2.55, 2.35], "ionisation_energy_hse06_eV": [3.2, 3.03], "electron_affinity_hse06_eV": [2.38, 2.21], "mean_tensile_surface_stress_averaged_over_directions_N_per_m": 0.5, "outer_atoms_move_out_from_slab_middle_A": [{"Ba": -0.29}, {"Ba": -0.45}]}, "ground_state": {"method": "r²SCAN+rVV10", "program": "dft", "energy_above_hull_meV_per_atom": 0, "magnetic_order": "none"}, "notes_on_the_results": {"notes": ["The cut breaks 15.5 Ba–As (3.28 to 3.75 Å) bonds per nm², besides 2.4 Ba–As (3.93 Å) contacts, for the two new faces together.", "Another cut of this face, which the learned potential puts about as low or lower, wasn't calculated to the end or failed a check.", "The remaining notes are on the crystal's structure and ground state.", "At its size, the gap in r²SCAN+rVV10 is typically 20 to 40% too narrow, by our tests, and can be under half the real one."]}, "run_times": {"this_property": ["The learned potential PET-OMat, first guess at the structure, which DFT may not use (18 atoms): 10 s on 4 vCPUs (AMD EPYC).", "The learned potential PET-OMat, screening and relaxations of candidate slabs, 3 runs (at most 128 atoms): from 2.0 min (1 face) to 9.0 min (16 faces) on 16 vCPUs (AMD EPYC), summing to 13 min.", "r²SCAN+rVV10 single point, 28 runs: from 15 s (36 atoms, 4 k-points, cell with vacuum) to 3.7 min (54 atoms, 45 k-points, cell with vacuum) on 16 vCPUs (AMD EPYC), summing to 47 min.", "r²SCAN+rVV10 single point (18 atoms, 75 k-points): 65 s on 4 vCPUs (Intel Xeon 6975P-C).", "r²SCAN+rVV10 single point (18 atoms, 486 k-points): 6 s on one H100 GPU.", "r²SCAN+rVV10 single point, 3 runs: from 83 s (18 atoms, 495 k-points) to 88 s (36 atoms, 36 k-points, cell with vacuum) on 16 vCPUs (AMD EPYC), summing to 4.3 min.", "r²SCAN+rVV10 relaxation in a fixed cell, 11 runs (cell with vacuum): from 45 s (36 atoms, 8 k-points, 6 steps) to 4.1 min (54 atoms, 18 k-points, 9 steps) on 16 vCPUs (AMD EPYC), summing to 23 min.", "r²SCAN+rVV10 single point with band energies, 3 runs: from 12 s (18 atoms, 40 k-points, bands at 1 k-point) to 5.1 min (72 atoms, 12 k-points, bands at 17 k-points, cell with vacuum) on 16 vCPUs (AMD EPYC), summing to 8.2 min.", "r²SCAN+rVV10 single point with band energies (18 atoms, 32 k-points, bands at 1 k-point): 38 s on 4 vCPUs (Intel Xeon).", "HSE06 single point with band energies (18 atoms, 32 k-points, bands at 5 k-points): 65 s on 32 vCPUs (AMD EPYC).", "HSE06 single point, 5 runs (36 atoms, cell with vacuum): from 99 s (4 k-points) to 6.1 min (8 k-points) on 16 vCPUs (AMD EPYC), summing to 20 min.", "r²SCAN+rVV10 relaxation in a fixed cell, 2 runs (36 atoms, cell with vacuum): 88 s (8 k-points, 8 steps) and 1.7 min (18 k-points, 5 steps) on 16 vCPUs (AMD EPYC).", "Together these used 32 vCPU-hours and 6 s of an H100.", "These runs were for 6 cuts of its faces together."]}}